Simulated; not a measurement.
{"formula": "Cu2GeS3", "space_group": "Cc", "property": "point defect", "of": {"defect": "Ge vacancy"}, "method": {"name": "HSE06 supercell at one k-point, with the atoms held where r²SCAN left them after a search in PBEsol, and corrected for its size", "program": "VASP 6.6.1, with our DFT code for the band gap and the permittivities, and pydefect 0.10.1 for the correction", "known_error": "This sort of defect wasn't checked systematically, but donors' levels deeper than 0.1 eV were 0.3 eV from measured ones on average, and anion vacancies' 0.5 eV."}, "notes": ["Charges from +2 to −4 were calculated, in a supercell of 48 atoms whose images lie 9.8 Å apart. There, at one mean-value k-point, away from Γ, VASP relaxed 48 defect structures with PBEsol, and then, with r²SCAN, the best at each charge that the defect held. A relaxation stops, often at its first step in the second functional, once it is predicted to gain under 4 meV more in the first or 8 meV in the second, and that gain is counted. One that runs out of steps may have up to 50 meV left. The size correction (after Kumagai and Oba) uses a static permittivity of 10.9 to 13.5 by axis, from our DFT code's perturbation theory with r²SCAN. That functional gives this crystal a direct gap of only 0.43 eV, so the permittivity is a rough one, from a coarse k-mesh that avoids the points of high symmetry.", "At a charge of −2 or above, the vacancy's holes can bond the anions around it in many ways. So further starting structures brought those anions together, or moved one towards the empty site. The most promising new structures, if any, were also relaxed in r²SCAN, and count where it finds them clearly lower. A still lower one isn't ruled out.", "Only the nearest neighbours are listed, so longer bonds may be left out.", "The remaining notes are on the crystal's structure and ground state.", "r²SCAN puts Cu's and Ag's filled d levels too high, so such a compound's gap is typically 0.6 to 1.1 eV too narrow, and can close."], "caution": "Some of these results are doubtful; see the notes after them.", "values": {"host_band_gap_eV": 1.19, "stable_charges": null, "transition_levels": [{"charges": "0/-2", "above_valence_band_eV": null, "below_conduction_band_eV": null}]}, "structure": {"cell": {"a": 6.423, "b": 11.211, "c": 6.443, "beta": 109.05}, "sites": [["Cu", "4a", 0, 0.0848, 0], ["Cu", "4a", 0.0043, 0.2521, 0.4993], ["Ge", "4a", 0.02, 0.4126, 0.0186], ["S", "4a", 0.3796, 0.0824, 0.1328], ["S", "4a", 0.3807, 0.2471, 0.6259], ["S", "4a", 0.384, 0.4155, 0.1243]], "relaxed_in": "r²SCAN", "starting_structure": "a calculated one from the Materials Project"}, "ground_state": {"method": "r²SCAN", "program": "our DFT code", "energy_above_hull_meV_per_atom": 9, "magnetic_order": "none"}, "notes_on_the_results": {"notes": ["VASP then ran HSE06 on four of the defect's structures and on the perfect cell, with the atoms held. Those are the states that were stable in r²SCAN or might become so, and the hybrid hasn't tested any other charge. The valence-band top is the perfect cell's highest level, moved by r²SCAN's step from its k-point to the true top, and the gap of 1.2 eV is HSE06's by our DFT code.", "The study in r²SCAN has these doubts. At a charge of 0 the search missed a lower structure, that of the next charge, so its energy and levels aren't settled. That charge may be the lowest in mid-gap, so the energy there isn't settled. With the Fermi level at the conduction-band bottom, Cu on Ge's site and a distant vacancy of Cu together cost 1.7 eV less, so there this vacancy may turn into such a pair. The closed shell at a charge of −4 didn't come out stable, but may be, since in r²SCAN the size correction and the valence-band top's move to HSE06's come to over two thirds of its level's height. The hybrid ran only on its structures, so a level beside a charge of 0 isn't settled here either.", "As the Fermi level rises through the gap, the defect's charge seems to go from 0 to −2. (0/−2) isn't settled, and came out 0.53 eV above the valence-band top and 0.66 eV below the conduction-band bottom. It takes more than one electron at once (negative U), and there the charge −1 lies 0.16 eV higher. No positive state was found to be stable in the gap.", "Counting from the valence-band top, the study from r²SCAN's energies, in the same gap, has (0/−2) at 0.57 eV; (−2/−3) at 0.97 eV. Not all of that study's levels are settled.", "At a charge of −2, its 4 nearest S (at first 2.21 to 2.35 Å away) move by up to 0.8 Å inwards, and two S have formed a bond of 2.33 Å. At a charge of 0, one S atom nearby moves 1.7 Å towards the site, and then has 2 S at 2.09 to 2.48 Å and 1 Cu at 2.32 Å."]}, "run_times": {"this_property": ["Our DFT code, r²SCAN single point (12 atoms, 36 k-points): 11 s on 4 vCPUs (AMD EPYC).", "Our DFT code, HSE06 single point with band energies (12 atoms, 80 k-points, bands at 3 k-points): 2.4 min on 16 vCPUs (AMD EPYC).", "Our DFT code, r²SCAN single point with band energies (12 atoms, 100 k-points, bands at 4 k-points): 19 s on 4 vCPUs (AMD EPYC).", "Our DFT code, r²SCAN DFPT permittivity and Born charges with their ground state (12 atoms, 36 k-points): 2.9 min on 16 vCPUs (AMD EPYC).", "Our DFT code, r²SCAN DFPT Γ-point phonons with their ground state (12 atoms, 36 k-points): 16 min on 16 vCPUs (AMD EPYC).", "pydefect, finite-size charge corrections, 47 runs: 1 to 5 s each on 4 vCPUs (AMD EPYC), summing to 1.9 min.", "Its runs, timed or not, include those on the perfect crystal, and the semilocal search for the defect's structures."]}}